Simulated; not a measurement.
{"formula": "K3FeS3", "space_group": "P2_1/c", "property": "electric field gradients and quadrupole couplings", "method": {"name": "r²SCAN+rVV10", "program": "dft", "known_error": "In our tests on 74 crystals, none a known magnet or with a U, 83 quadrupole couplings lay typically 10% from the measured ones, but small ones can be far off, and in four salts with nearly degenerate d orbitals Fe's Mössbauer splittings were mostly 1.6 to 3 times too large."}, "notes": ["The gradients are for atoms at rest. Vzz is the tensor's principal value of largest size. A coupling is the size of eQVzz/h, for the isotope's tabulated quadrupole moment Q (Stone, IAEA, INDC(NDS)-0833, 2021). A site's number counts its element's sites in the structure's order.", "The gradients are those of the magnetic state, whose order, uneven filling of the orbitals or slight distortion can give a site a gradient or an asymmetry that the structure's symmetry forbids. Where it makes a site's atoms differ, the largest is given. An NQR line leaves out the hyperfine field of that order, which would split it.", "The remaining notes are on the crystal's structure and ground state.", "Without a U, the gap in r²SCAN+rVV10 of a compound with moments on an open d shell can be several times too narrow.", "r²SCAN+rVV10 can choose the wrong magnetic order, or give one to a crystal that really has none."], "caution": "Some of these results are doubtful; see the notes after them.", "structure": {"cell": {"a": 7.672, "b": 12.327, "c": 9.96, "beta": 127.49}, "sites": [["K", "4e", 0.1132, 0.133, 0.479], ["K", "4e", 0.1463, 0.0763, 0.8925], ["K", "4e", 0.3747, 0.6871, 0.5793], ["Fe", "4e", 0.4385, 0.0565, 0.3465], ["S", "4e", 0.1447, 0.1671, 0.1891], ["S", "4e", 0.352, 0.6132, 0.8776], ["S", "4e", 0.374, 0.5496, 0.2589]], "relaxed_in": "r²SCAN+rVV10", "starting_structure": "a calculated one from the Materials Project"}, "values": {"sites": {"K1": {"Vzz_1e21_V_per_m2": 1.06, "asymmetry": 0.94, "Vzz_axis": "at 81° to its shortest bond (to S)", "isotope": "39K", "quadrupole_coupling_size_MHz": 1.55, "highest_NQR_line_MHz": 0.884}, "K2": {"Vzz_1e21_V_per_m2": 2.93, "asymmetry": 0.33, "Vzz_axis": "at 89° to its shortest bond (to S)", "isotope": "39K", "quadrupole_coupling_size_MHz": 4.27, "highest_NQR_line_MHz": 2.17}, "K3": {"Vzz_1e21_V_per_m2": -1.31, "asymmetry": 0.74, "Vzz_axis": "towards a neighbouring S", "isotope": "39K", "quadrupole_coupling_size_MHz": 1.91, "highest_NQR_line_MHz": 1.04}, "Fe": {"Vzz_1e21_V_per_m2": 3.71, "asymmetry": 0.43}, "S1": {"Vzz_1e21_V_per_m2": 3.5, "asymmetry": 0.91, "isotope": "33S", "quadrupole_coupling_size_MHz": 5.87, "highest_NQR_line_MHz": 3.32}, "S2": {"Vzz_1e21_V_per_m2": -4.81, "asymmetry": 0.18, "isotope": "33S", "quadrupole_coupling_size_MHz": 8.06, "highest_NQR_line_MHz": 4.05}, "S3": {"Vzz_1e21_V_per_m2": 3.4, "asymmetry": 0.38, "isotope": "33S", "quadrupole_coupling_size_MHz": 5.7, "highest_NQR_line_MHz": 2.92}}}, "ground_state": {"method": "r²SCAN+rVV10", "program": "dft", "energy_above_hull_meV_per_atom": 0, "magnetic_order": "antiferromagnetic"}, "notes_on_the_results": {"notes": ["Where the asymmetry is near 1, Vzz's sign and axis say little."]}, "run_times": {"this_property": ["r²SCAN+rVV10 single point with electric field gradients (56 atoms, 36 k-points, spin-polarised): 2.5 min on 16 vCPUs (AMD EPYC)."]}}